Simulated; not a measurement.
{"formula": "Ti6VGa5", "space_group": "P2/m", "property": "relaxed structure and formation energy", "method": {"name": "r²SCAN", "program": "dft", "known_error": "On magnetic metals in our tests, it missed measured formation enthalpies by 0.08 eV per atom and volumes by 2% on average. Its competing phases and elements may have used any of our builds. Put on one zero, their energies agreed within 0.13 meV per atom in nine of ten, but about one magnetic run in fifty ended in another state."}, "notes": ["A learned potential took the relaxation's first steps, and DFT finished it. No distortion of lower symmetry was looked for, except any that an order of spins or orbitals brings, so the crystal may be unstable against one.", "The hull is built from a list of measured and predicted phases of these elements, in the same method. Most of those were relaxed by a learned potential and then loosely by DFT, which in a few left the potential's cell as it was.", "In our tests the cohesive energies of 22 transition metals missed by 0.4 eV per atom on average, and a compound carries its elements' errors in proportion.", "The states at the Fermi level are averaged over about 0.1 eV.", "A label such as Ti1 counts that element's sites, in the structure's order.", "The formation energy is relative to ω-Ti (lower in r²SCAN than its usual form), bcc V and α-Ga.", "r²SCAN can give a metal moments that are too large, or that the real one lacks, and can choose the wrong order."], "values": {"formation_energy_eV_per_atom": -0.455, "energy_above_hull_meV_per_atom": 48, "cohesive_energy_eV_per_atom": 4.37, "band_gap_eV": 0.0, "states_at_fermi_level_per_eV_per_atom": 0.52, "unenhanced_sommerfeld_coefficient_mJ_per_K2_per_mol_of_atoms": 1.22, "density_g_per_cm3": 6.08, "volume_Å3_per_atom": 15.63, "magnetic_order": "antiferromagnetic", "kind_of_order_is_decided_in_this_method": true, "net_moment_μB_per_formula_unit": 0.0, "dimensions_of_bonding": 3, "is_polar": false, "nearest_neighbours_Å": {"Ti–Ga": 2.73, "Ti–V": 2.76}, "neighbours": {"Ti1": "6 Ga (2 at 2.75, 2 at 2.80 and 2 at 2.82 Å), 4 Ti (1 at 2.77 and 3 at 2.88 Å) and 2 V at 2.77 Å [cuboctahedron]", "Ti2": "7 Ga at 2.73 to 2.83 Å, 1 V at 2.76 Å and 4 Ti (1 at 2.79, 2 at 2.86 and 1 at 2.88 Å) [cuboctahedron]", "V": "8 Ti (4 at 2.76 and 4 at 2.77 Å) and 4 Ga at 2.82 Å [cuboctahedron]", "Ga1": "8 Ti (4 at 2.78 and 4 at 2.80 Å), 2 V at 2.82 Å and 2 Ga at 2.91 Å [cuboctahedron]", "Ga2": "8 Ti at 2.73 to 2.83 Å, 1 V at 2.82 Å and 3 Ga (2 at 2.83 and 1 at 2.96 Å) [cuboctahedron]", "Ga3": "8 Ti (2 at 2.79, 4 at 2.80 and 2 at 2.82 Å) and 4 Ga (1 at 2.80, 2 at 2.83 and 1 at 2.91 Å) [cuboctahedron]"}, "lowest_mixture_of_other_formulas": [{"formula": "Ti4VGa3", "space_group": "I4/mcm", "share_of_atoms": 0.667, "formation_energy_eV_per_atom": -0.49, "structure_is_by_analogy": true}, {"formula": "TiGa", "space_group": "P4/mmm", "share_of_atoms": 0.333, "formation_energy_eV_per_atom": -0.527, "structure_is_from": "the Materials Project"}], "energy_above_that_mixture_meV_per_atom": 48}, "structure": {"cell": {"a": 4.804, "b": 5.65, "c": 6.917, "beta": 92.78}, "sites": [["Ti", "2i", 0, 0.2454, 0], ["Ti", "4o", 0.3402, 0.2469, 0.6688], ["V", "1d", 0.5, 0, 0], ["Ga", "1e", 0.5, 0.5, 0], ["Ga", "2m", 0.1708, 0, 0.3274], ["Ga", "2n", 0.1617, 0.5, 0.337]], "relaxed_in": "r²SCAN", "before_relaxation": {"source": "a calculated one from the Alexandria database", "space_group": "P2/m", "cell": {"a": 4.679, "b": 5.844, "c": 6.914, "beta": 96.82}, "sites": [["Ti", "2i", 0, 0.2529, 0], ["Ti", "4o", 0.3457, 0.2486, 0.6698], ["V", "1d", 0.5, 0, 0], ["Ga", "1e", 0.5, 0.5, 0], ["Ga", "2m", 0.1618, 0, 0.3226], ["Ga", "2n", 0.1581, 0.5, 0.3395]]}}, "notes_on_the_results": {"notes": ["Another structure of this formula, one from Alexandria in space group P2/m too, with much the same sites, lies 8 meV per atom above the crystal."]}, "run_times": {"relaxation_and_ground_state": ["The learned potential PET-OMat, first guess at the structure, which DFT may not use (12 atoms): 10 s on 4 vCPUs (Intel Xeon).", "r²SCAN single point, 15 runs: from 13 s (12 atoms, 48 k-points, spin-polarised) to 2.7 min (24 atoms, 84 k-points, spin-polarised, light settings) on 4 vCPUs, summing to 14 min.", "r²SCAN single point (12 atoms, 480 k-points, spin-polarised): 4 s on one H100 GPU.", "r²SCAN relaxation, 2 runs (spin-polarised): 28 s (12 atoms, 224 k-points, 7 steps) and 52 s (24 atoms, 120 k-points, 6 steps) on 16 vCPUs (AMD EPYC).", "r²SCAN single point (12 atoms, 180 k-points, spin-polarised, light settings): 2.3 min on 4 vCPUs (Intel Xeon 6975P-C).", "r²SCAN single point with band energies (24 atoms, 240 k-points, bands at 200 k-points, spin-polarised): 6 s on one H100 GPU.", "Together these used 85 vCPU-minutes and 10 s of an H100."]}}